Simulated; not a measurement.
{"formula": "CsAlP2Se3S4", "space_group": "C2", "property": "electric field gradients and quadrupole couplings", "method": {"name": "r²SCAN+rVV10", "program": "dft", "known_error": "In our tests on 74 crystals, 83 quadrupole couplings of various elements lay typically 10% from the measured ones, and within 25% four times in five, though small ones can be far off."}, "notes": ["The gradients are for atoms at rest. Vzz is the tensor's principal value of largest size. A coupling is the size of eQVzz/h, for the isotope's tabulated quadrupole moment Q (Stone, IAEA, INDC(NDS)-0833, 2021). A site's number counts its element's sites in the structure's order.", "The remaining notes are on the crystal's structure and ground state.", "The gap in r²SCAN+rVV10 is typically 20 to 30% too narrow, by our tests."], "structure": {"cell": {"a": 8.81, "b": 9.847, "c": 6.853, "beta": 94.33}, "sites": [["Cs", "2a", 0, 0, 0], ["Al", "2b", 0, 0.6127, 0.5], ["P", "4c", 0.2035, 0.2552, 0.5756], ["Se", "2b", 0, 0.1139, 0.5], ["Se", "4c", 0.1334, 0.4351, 0.729], ["S", "4c", 0.1658, 0.6346, 0.2381], ["S", "4c", 0.174, 0.7795, 0.6598]], "relaxed_in": "r²SCAN+rVV10", "starting_structure": "a calculated one from the Open Quantum Materials Database"}, "values": {"sites": {"Cs": {"Vzz_1e21_V_per_m2": 7.08, "asymmetry": 0.41, "isotope": "133Cs", "quadrupole_coupling_size_MHz": 0.587, "highest_NQR_line_MHz": 0.124}, "Al": {"Vzz_1e21_V_per_m2": -0.73, "asymmetry": 0.37, "Vzz_axis": "at 21° to its shortest bond (to S)", "isotope": "27Al", "quadrupole_coupling_size_MHz": 2.6, "highest_NQR_line_MHz": 0.76}, "P": {"Vzz_1e21_V_per_m2": 2.41, "asymmetry": 0.34}, "Se1": {"Vzz_1e21_V_per_m2": -49.2, "asymmetry": 0.43}, "Se2": {"Vzz_1e21_V_per_m2": 46.6, "asymmetry": 0.39}, "S1": {"Vzz_1e21_V_per_m2": 18.4, "asymmetry": 0.38, "isotope": "33S", "quadrupole_coupling_size_MHz": 30.8, "highest_NQR_line_MHz": 15.8}, "S2": {"Vzz_1e21_V_per_m2": 18.6, "asymmetry": 0.38, "isotope": "33S", "quadrupole_coupling_size_MHz": 31.3, "highest_NQR_line_MHz": 16.0}}}, "ground_state": {"method": "r²SCAN+rVV10", "program": "dft", "energy_above_hull_meV_per_atom": 3, "magnetic_order": "none"}, "notes_on_the_results": {"notes": ["By Löwdin's projections, Al's p orbital along the axis of Vzz holds 0.57 electrons, and the two across it 0.57 each on average. These counts move charge from anions to cations, so they compare only between sites with like neighbours, and to about 0.03 electron. In our tests an imbalance of under 0.2 electron followed the gradient poorly."]}, "run_times": {"this_property": ["r²SCAN+rVV10 single point with electric field gradients (11 atoms, 144 k-points): 17 s on 16 vCPUs (Intel Xeon).", "r²SCAN+rVV10 single point (11 atoms, 144 k-points): 28 s on 16 vCPUs (Intel Xeon).", "Together these used 12 vCPU-minutes."]}}